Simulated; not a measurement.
{"formula": "Y8SnGe3Te4", "space_group": "R-3m", "property": "orbital make-up of the electronic states", "method": {"name": "r²SCAN+rVV10, with Löwdin's projections of the states", "program": "our DFT code", "known_error": "In our tests on 61 crystals, our DFT code and VASP agreed within 0.05 eV on a centre and 1 point on a share nine times in ten, but another choice of orbitals often changes a share by 10 to 60% of itself, and typically moves a centre by 0.1 eV, or by 0.3 for an early metal's d and 0.7 for a metal's p."}, "notes": ["Our DFT code projects the states on free atoms' orbitals, made orthogonal by Löwdin's method, and our own script averages over energy, so counts and shares are approximate.", "A shell's centre is the mean energy of the middle 80% of its filled states, over all its element's atoms, and its marks are the means around their 10% and 90% points. Its count includes its share of the bonds, so a formally empty shell has one too.", "Energies are from the Fermi level, and states are counted down to −17 eV. A shell may have gaps between its marks, so its centre is a mean and needn't be a level. Weight in a distant band can pull a mark far out, and the centre too.", "Densities of states are of both spins, and are converged to about 5%, except beside narrow peaks and in dips. Those at the Fermi level are averaged over about 0.1 eV, so beside a steep edge they take in its tail.", "The rest of the states lies in shells that aren't named, such as most elements' outer s, or in no orbital, as between the atoms. Most metals' empty p shells aren't projected on, so their neighbours' counts and shares take in part of that weight.", "The d shell of Y is wide enough to take in part of the neighbours' states, so its weight in the filled states and at the Fermi level can be too high.", "These states are calculated without spin–orbit coupling, which would split Sn 5p and Te 5p."], "caution": "The crystal's structure or ground state is in some doubt; see the notes after the results.", "values": {"filled_shells": {"Y 4d": {"electrons_per_atom": 2.0, "centre_eV": -2.36, "lower_mark_eV": null, "upper_mark_eV": -0.6}, "Sn 5s": {"electrons_per_atom": 1.3, "centre_eV": -6.98, "lower_mark_eV": -7.2, "upper_mark_eV": -5.8}, "Sn 5p": {"electrons_per_atom": 3.2, "centre_eV": -1.28, "lower_mark_eV": -3.1, "upper_mark_eV": -0.5}, "Ge 4s": {"electrons_per_atom": 1.4, "centre_eV": -7.81, "lower_mark_eV": -8.1, "upper_mark_eV": -6.8}, "Ge 4p": {"electrons_per_atom": 3.3, "centre_eV": -1.36, "lower_mark_eV": -2.8, "upper_mark_eV": -0.6}, "Te 5s": {"electrons_per_atom": 1.7, "centre_eV": -11.8, "lower_mark_eV": -12.2, "upper_mark_eV": -11.2}, "Te 5p": {"electrons_per_atom": 4.6, "centre_eV": -3.46, "lower_mark_eV": -4.5, "upper_mark_eV": -2.0}}, "states_at_the_fermi_level_per_eV_per_atom": 0.11, "mean_states_per_eV_per_atom_in_ranges_from_the_fermi_level": {"−1.5 to 0 eV": 0.68, "−0.3 to 0 eV": 0.16, "0 to 0.3 eV": 0.1, "0 to 1.5 eV": 0.27}, "shares_at_the_fermi_level_percent": {"Y 4d": 58, "Ge 4p": 19, "Te 5p": 12, "Sn 5p": 9, "the rest": 3}, "states_at_the_fermi_level_per_eV_per_atom_of_its_element": {"Y 4d": 0.13, "Sn 5s": 0.0, "Sn 5p": 0.16, "Ge 4s": 0.0, "Ge 4p": 0.11, "Te 5s": 0.0, "Te 5p": 0.055}}, "structure": {"cell": {"a": 8.539, "c": 21.316}, "sites": [["Y", "6c", 0, 0, 0.2606], ["Y", "18h", 0.1624, 0.8376, 0.5919], ["Sn", "3a", 0, 0, 0], ["Ge", "9e", 0.5, 0, 0], ["Te", "3b", 0, 0, 0.5], ["Te", "9d", 0.5, 0, 0.5]], "relaxed_in": "r²SCAN+rVV10", "starting_structure": "a calculated one from the Alexandria database"}, "ground_state": {"method": "r²SCAN+rVV10", "program": "our DFT code", "energy_above_hull_meV_per_atom": 12, "magnetic_order": "none"}, "notes_on_the_results": {"notes": ["Part of Y 4d lies far down, among the s bands, which pull its lower mark down to −7.4 eV, so that isn't given as a value.", "Within 1.5 eV of the Fermi level the density of states, per eV and atom and averaged over about 0.1 eV, is highest (1.10) at −1.15 eV. It stays above half of that from −2.03 to −0.48 eV, which reaches beyond those 1.5 eV. Within 1.5 eV of the Fermi level it is lowest (0.088) at +0.05 eV.", "The remaining notes are on the crystal's structure and ground state.", "The ground state's bands, in r²SCAN+rVV10, touch or overlap only slightly, and that functional can close a real gap."]}, "run_times": {"this_property": ["Our DFT code, r²SCAN+rVV10 single point with density of states (16 atoms, 5×5×5 k-mesh, 10×10×10 k-mesh for the density of states): 63 s on 16 vCPUs (Intel Xeon)."]}}